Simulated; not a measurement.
{"material": "amorphous ScTaO₄ on GaAs", "family": "amorphous insulators on silicon, germanium and other cubic channels", "design": {"channel": "GaAs", "host": "Sc", "guest": "Ta", "share": 0.5, "nitrogen": 0}, "what": "one periodic stack of amorphous ScTaO₄ and GaAs(001), with two interfaces", "formula": "Ga48Sc21Ta21As40O96", "method": "A stack is periodic, with two abrupt interfaces on GaAs(001), and has no native oxide, interlayer, hydrogen or fixed charge. Both of the channel's faces end in Ga. The insulator has just enough extra anions to take the electrons of the faces' cut bonds. The insulator was melted and quenched between the faces by the learned potential PET-MAD, with every mass set to 25 u, under restraints that keep the channel whole, its back bonds free of anions, the anions apart and the film unpolarised. Then r²SCAN relaxed it for up to about eight steps at one k-point, with the channel's inner planes held, and lined up the two sides by the potentials at their atoms. The insulator's edges are medians over 6 cells of the glass alone, which PET-MAD quenched and r²SCAN relaxed. They are from PBE0 with 1/ε∞ of exact exchange, in one snapshot of PET-MAD's zero-point and 300 K vibrations. The channel's edges are HSE06's at r²SCAN's lattice, with the valence edge raised as spin–orbit coupling raises r²SCAN's. The code is our DFT code, but for the channel's lattice and spin–orbit shift and the glass's ε∞, which are VASP's.", "check_against_measurements": {"summary": "This method failed its check, against internal photoemission from one group on 12 channels and photoemission from seven groups on silicon. Between channels, a change in the insulator's conduction edge over the channel's valence edge was 0.68 eV off (root mean square), where 0.5 was allowed and predicting no change gives 0.70. A change of insulator was 0.69 eV off for electrons, against 0.64, and 0.87 for holes, against 0.92. Without silica, both were about twice as far off as predicting no change. Against internal photoemission, the conduction edges of insulators other than silica lay 0.5 eV too low on silicon, on average, and 0.5 eV too high on germanium. Barriers for holes were 0.7 eV too high on average, and Al₂O₃'s and HfO₂'s on silicon 0.9 to 2.3 eV too high. Nine of the alloy channels weren't compared, SiGe among them. The channel's gap, which the barrier for electrons subtracts, is unchecked, as are the density, the permittivity and the bonds.", "properties": {}}, "caveats": ["The potential feels no long-range field, and it sets where the ions near the interface end up, and so the interface's dipole. Melting eight pairs again in r²SCAN moved their mean barriers by up to 0.7 eV, and the standard errors leave that out.", "A stack has a gap if r²SCAN gives it over 0.3 eV at its one k-point. The others are averaged in, and the mean is unsound if they are the majority.", "By our own rule, a cell is partly crystallised if its cations' strongest Bragg peak is over half a perfect crystal's. Glassy ones have 0.15 to 0.4 of it, and some lie between.", "The hybrid's gaps of these glasses can miss those of real films by about 2 eV either way. Silica's is 9.9 eV against a measured 8.9 (Afanas'ev and Stesmans, 2000)."], "this_stack": {"electron_barrier_ev": 1.422, "hole_barrier_ev": 3.093, "r2scan_gap_at_one_k_point_ev": 1.753}, "mean_of_all_stacks": {"electron_barrier_ev": 1.449, "hole_barrier_ev": 3.064, "percent_with_a_gap": 100.0}, "partly_crystallised": false, "strongest_bragg_peak_of_the_cations": 0.303, "mean_atom_of_the_channel_faces": {"bonds_to_insulator_anions": 1.938, "bonds_to_insulator_cations": 0.0, "bonds_along_the_face": 0.0, "share_with_under_four_bonds": 0.125}, "largest_force_left_ev_angstrom": 0.159, "quench_ps": 14.1, "structure_from_learned_potential": {"lattice_angstrom": [[11.336, 0.0, 0.0], [0.0, 11.336, 0.0], [0.0, 0.0, 32.454]], "sites_fractional": [["Ga", 0.9909, 0.9834, 0.4387], ["Ga", 0.2631, 0.2826, 0.4497], ["Ga", 0.0386, 0.5402, 0.4352], ["Ga", 0.2447, 0.7416, 0.439], ["Ga", 0.4472, 0.9471, 0.4407], ["Ga", 0.7472, 0.239, 0.4381], ["Ga", 0.467, 0.4677, 0.4231], ["Ga", 0.7874, 0.7882, 0.4271], ["As", 0.1369, 0.3832, 0.3944], ["As", 0.3632, 0.1213, 0.3996], ["As", 0.1272, 0.8739, 0.3939], ["As", 0.3714, 0.6293, 0.3907], ["As", 0.6379, 0.3771, 0.3931], ["As", 0.8793, 0.123, 0.3945], ["As", 0.6165, 0.8785, 0.3963], ["As", 0.886, 0.633, 0.3913], ["Ga", 0.006, 0.2563, 0.3516], ["Ga", 0.2498, 0.0035, 0.3507], ["Ga", 0.0057, 0.7571, 0.3476], ["Ga", 0.2498, 0.4998, 0.3476], ["Ga", 0.4985, 0.2425, 0.3526], ["Ga", 0.7501, 0.0033, 0.35], ["Ga", 0.5031, 0.7505, 0.349], ["Ga", 0.7547, 0.5057, 0.349], ["As", 0.125, 0.125, 0.3056], ["As", 0.375, 0.375, 0.3056], ["As", 0.125, 0.625, 0.3056], ["As", 0.375, 0.875, 0.3056], ["As", 0.625, 0.125, 0.3056], ["As", 0.875, 0.375, 0.3056], ["As", 0.625, 0.625, 0.3056], ["As", 0.875, 0.875, 0.3056], ["Ga", 0.0, 0.0, 0.262], ["Ga", 0.25, 0.25, 0.262], ["Ga", 0.0, 0.5, 0.262], ["Ga", 0.25, 0.75, 0.262], ["Ga", 0.5, 0.0, 0.262], ["Ga", 0.75, 0.25, 0.262], ["Ga", 0.5, 0.5, 0.262], ["Ga", 0.75, 0.75, 0.262], ["As", 0.125, 0.375, 0.2183], ["As", 0.375, 0.125, 0.2183], ["As", 0.125, 0.875, 0.2183], ["As", 0.375, 0.625, 0.2183], ["As", 0.625, 0.375, 0.2183], ["As", 0.875, 0.125, 0.2183], ["As", 0.625, 0.875, 0.2183], ["As", 0.875, 0.625, 0.2183], ["Ga", 0.0, 0.25, 0.1747], ["Ga", 0.25, 0.0, 0.1747], ["Ga", 0.0, 0.75, 0.1747], ["Ga", 0.25, 0.5, 0.1747], ["Ga", 0.5, 0.25, 0.1747], ["Ga", 0.75, 0.0, 0.1747], ["Ga", 0.5, 0.75, 0.1747], ["Ga", 0.75, 0.5, 0.1747], ["As", 0.125, 0.125, 0.131], ["As", 0.375, 0.375, 0.131], ["As", 0.125, 0.625, 0.131], ["As", 0.375, 0.875, 0.131], ["As", 0.625, 0.125, 0.131], ["As", 0.875, 0.375, 0.131], ["As", 0.625, 0.625, 0.131], ["As", 0.875, 0.875, 0.131], ["Ga", 0.9969, 0.0064, 0.0869], ["Ga", 0.2498, 0.2526, 0.0846], ["Ga", 0.0022, 0.5021, 0.0854], ["Ga", 0.2479, 0.7536, 0.0867], ["Ga", 0.4973, 0.002, 0.0855], ["Ga", 0.7516, 0.2489, 0.0875], ["Ga", 0.4971, 0.5019, 0.089], ["Ga", 0.7517, 0.7502, 0.0881], ["As", 0.1293, 0.3849, 0.0381], ["As", 0.3744, 0.1281, 0.0392], ["As", 0.1224, 0.8825, 0.0441], ["As", 0.3781, 0.6287, 0.0446], ["As", 0.6207, 0.3743, 0.0475], ["As", 0.8812, 0.1383, 0.0418], ["As", 0.6309, 0.8769, 0.0444], ["As", 0.8869, 0.6414, 0.0435], ["Ga", 0.0265, 0.2415, 0.9943], ["Ga", 0.2272, 0.0158, 0.9983], ["Ga", 0.9751, 0.8018, 0.9973], ["Ga", 0.2704, 0.504, 0.9964], ["Ga", 0.4837, 0.2792, 0.9996], ["Ga", 0.7658, 0.9959, 0.0027], ["Ga", 0.5313, 0.7265, 0.0046], ["Ga", 0.7546, 0.5039, 0.0127], ["O", 0.6026, 0.811, 0.7212], ["O", 0.2597, 0.9703, 0.5378], ["O", 0.8511, 0.8389, 0.6371], ["O", 0.7094, 0.0019, 0.6097], ["Ta", 0.5632, 0.5986, 0.8182], ["O", 0.6006, 0.1903, 0.5428], ["Sc", 0.7806, 0.1923, 0.5407], ["Ta", 0.8363, 0.3688, 0.9243], ["O", 0.1652, 0.0011, 0.8928], ["Ta", 0.5056, 0.1473, 0.4995], ["Sc", 0.2866, 0.2498, 0.7323], ["O", 0.1679, 0.1408, 0.5776], ["Sc", 0.0645, 0.4772, 0.7637], ["O", 0.929, 0.4697, 0.4663], ["O", 0.9566, 0.0103, 0.6765], ["O", 0.3423, 0.1834, 0.4971], ["O", 0.8431, 0.7991, 0.7288], ["O", 0.8656, 0.4692, 0.7729], ["O", 0.6274, 0.66, 0.8656], ["O", 0.1317, 0.6334, 0.5959], ["O", 0.5331, 0.2703, 0.9442], ["O", 0.4104, 0.3632, 0.8506], ["O", 0.0497, 0.7539, 0.9495], ["O", 0.461, 0.4898, 0.7783], ["Sc", 0.7991, 0.3638, 0.8169], ["O", 0.0521, 0.0068, 0.4904], ["O", 0.6725, 0.2548, 0.7816], ["Sc", 0.4119, 0.3777, 0.9181], ["O", 0.6607, 0.075, 0.9695], ["O", 0.8731, 0.878, 0.4626], ["Sc", 0.117, 0.2144, 0.6343], ["Ta", 0.6283, 0.6751, 0.6916], ["O", 0.8224, 0.2349, 0.7184], ["Sc", 0.1783, 0.117, 0.5163], ["O", 0.5507, 0.8401, 0.5644], ["O", 0.6351, 0.4385, 0.8268], ["O", 0.8086, 0.8034, 0.5604], ["O", 0.6512, 0.6109, 0.9865], ["O", 0.4494, 0.0776, 0.9153], ["O", 0.7426, 0.5066, 0.9178], ["O", 0.1408, 0.64, 0.4652], ["O", 0.6771, 0.988, 0.8916], ["Sc", 0.8443, 0.4093, 0.7076], ["Ta", 0.6107, 0.124, 0.918], ["O", 0.405, 0.6038, 0.8487], ["O", 0.8412, 0.3969, 0.9817], ["Ta", 0.6846, 0.846, 0.596], ["O", 0.0192, 0.7372, 0.5345], ["O", 0.639, 0.7244, 0.6375], ["O", 0.0216, 0.7134, 0.6618], ["O", 0.3067, 0.0673, 0.7268], ["Sc", 0.8496, 0.6457, 0.7602], ["O", 0.0287, 0.3071, 0.7779], ["Sc", 0.3026, 0.4785, 0.8201], ["O", 0.298, 0.6854, 0.5305], ["O", 0.5778, 0.1924, 0.8573], ["O", 0.505, 0.9715, 0.7829], ["O", 0.1048, 0.4696, 0.5296], ["Ta", 0.3441, 0.0263, 0.7846], ["Ta", 0.1955, 0.9677, 0.5955], ["O", 0.0959, 0.8713, 0.7168], ["O", 0.0823, 0.3925, 0.627], ["O", 0.747, 0.2395, 0.9132], ["O", 0.801, 0.3817, 0.6494], ["Ta", 0.6276, 0.8615, 0.7784], ["Ta", 0.1455, 0.6262, 0.5374], ["Sc", 0.3669, 0.6653, 0.914], ["Sc", 0.9375, 0.9014, 0.5245], ["Sc", 0.0351, 0.0889, 0.9135], ["O", 0.9146, 0.554, 0.6058], ["O", 0.8741, 0.34, 0.5564], ["O", 0.4878, 0.5959, 0.6999], ["Sc", 0.9606, 0.7258, 0.5982], ["O", 0.4172, 0.2073, 0.7813], ["O", 0.5037, 0.7403, 0.9482], ["O", 0.948, 0.2014, 0.6201], ["O", 0.6832, 0.6693, 0.7823], ["O", 0.3094, 0.8541, 0.6004], ["Sc", 0.103, 0.5575, 0.6557], ["O", 0.9923, 0.279, 0.9353], ["O", 0.3001, 0.9346, 0.957], ["O", 0.1254, 0.2557, 0.4808], ["O", 0.1918, 0.6966, 0.8707], ["O", 0.9282, 0.7427, 0.8705], ["O", 0.8991, 0.3834, 0.8673], ["Sc", 0.1727, 0.7362, 0.7456], ["Sc", 0.8897, 0.0286, 0.616], ["Ta", 0.0856, 0.374, 0.8834], ["O", 0.4956, 0.7566, 0.7995], ["O", 0.8566, 0.187, 0.8159], ["O", 0.3685, 0.3825, 0.9798], ["Ta", 0.795, 0.1372, 0.7619], ["O", 0.7114, 0.9992, 0.7533], ["O", 0.1274, 0.4533, 0.8346], ["Ta", 0.9457, 0.8457, 0.6877], ["O", 0.2771, 0.6298, 0.7805], ["O", 0.3857, 0.3845, 0.4589], ["O", 0.0646, 0.2068, 0.8622], ["O", 0.3422, 0.0346, 0.8419], ["Ta", 0.6367, 0.6363, 0.926], ["O", 0.7423, 0.7693, 0.9218], ["O", 0.739, 0.8664, 0.8234], ["O", 0.5008, 0.9843, 0.4956], ["O", 0.2421, 0.4109, 0.7622], ["O", 0.0292, 0.6546, 0.7662], ["O", 0.9141, 0.9848, 0.8874], ["O", 0.8306, 0.2411, 0.4858], ["Ta", 0.9172, 0.3889, 0.6102], ["O", 0.2546, 0.5868, 0.9486], ["Ta", 0.3566, 0.5147, 0.7291], ["O", 0.3781, 0.8265, 0.8814], ["Ta", 0.528, 0.2864, 0.8163], ["O", 0.2302, 0.6023, 0.7017], ["Sc", 0.1248, 0.0496, 0.7099], ["O", 0.3537, 0.8347, 0.4655], ["O", 0.4945, 0.5329, 0.9181], ["O", 0.8798, 0.9145, 0.9761], ["Ta", 0.0353, 0.1697, 0.8038], ["O", 0.2311, 0.357, 0.9057], ["O", 0.0063, 0.4756, 0.7039], ["O", 0.1814, 0.0388, 0.6484], ["O", 0.2679, 0.8724, 0.7809], ["O", 0.1855, 0.1215, 0.7863], ["Sc", 0.381, 0.8388, 0.54], ["Sc", 0.986, 0.3565, 0.503], ["O", 0.9612, 0.0701, 0.7619], ["Ta", 0.0519, 0.6768, 0.9003], ["O", 0.3725, 0.378, 0.6996], ["Sc", 0.3269, 0.7565, 0.8254], ["O", 0.871, 0.0491, 0.5515], ["O", 0.1116, 0.1114, 0.9724], ["O", 0.5986, 0.18, 0.4545], ["O", 0.1457, 0.223, 0.6969], ["Ta", 0.3262, 0.9732, 0.9008], ["O", 0.7549, 0.5777, 0.7069], ["Ta", 0.7973, 0.8744, 0.8795], ["O", 0.0236, 0.5147, 0.9126], ["O", 0.0367, 0.9108, 0.5896]]}, "structure_after_r2scan": {"lattice_angstrom": [[11.336, 0.0, 0.0], [0.0, 11.336, 0.0], [0.0, 0.0, 32.454]], "sites_fractional": [["Ga", 0.9855, 0.9776, 0.4382], ["Ga", 0.2538, 0.2681, 0.4498], ["Ga", 0.0317, 0.5401, 0.4349], ["Ga", 0.2468, 0.738, 0.4399], ["Ga", 0.4452, 0.9511, 0.4421], ["Ga", 0.7507, 0.2339, 0.4341], ["Ga", 0.4745, 0.4512, 0.4257], ["Ga", 0.78, 0.7841, 0.4262], ["As", 0.1371, 0.384, 0.3959], ["As", 0.3599, 0.1181, 0.3981], ["As", 0.1279, 0.8704, 0.3948], ["As", 0.3748, 0.6174, 0.3944], ["As", 0.6426, 0.3754, 0.3911], ["As", 0.8828, 0.1178, 0.3926], ["As", 0.6119, 0.8788, 0.3964], ["As", 0.8838, 0.6334, 0.3903], ["Ga", 0.0075, 0.2555, 0.3515], ["Ga", 0.2474, 0.9997, 0.35], ["Ga", 0.006, 0.7572, 0.3475], ["Ga", 0.2503, 0.4989, 0.3481], ["Ga", 0.4966, 0.2411, 0.3522], ["Ga", 0.7483, 0.0006, 0.3498], ["Ga", 0.5013, 0.7466, 0.3502], ["Ga", 0.7553, 0.5072, 0.3479], ["As", 0.125, 0.125, 0.3056], ["As", 0.375, 0.375, 0.3056], ["As", 0.125, 0.625, 0.3056], ["As", 0.375, 0.875, 0.3056], ["As", 0.625, 0.125, 0.3056], ["As", 0.875, 0.375, 0.3056], ["As", 0.625, 0.625, 0.3056], ["As", 0.875, 0.875, 0.3056], ["Ga", 0.0, 0.0, 0.262], ["Ga", 0.25, 0.25, 0.262], ["Ga", 0.0, 0.5, 0.262], ["Ga", 0.25, 0.75, 0.262], ["Ga", 0.5, 0.0, 0.262], ["Ga", 0.75, 0.25, 0.262], ["Ga", 0.5, 0.5, 0.262], ["Ga", 0.75, 0.75, 0.262], ["As", 0.125, 0.375, 0.2183], ["As", 0.375, 0.125, 0.2183], ["As", 0.125, 0.875, 0.2183], ["As", 0.375, 0.625, 0.2183], ["As", 0.625, 0.375, 0.2183], ["As", 0.875, 0.125, 0.2183], ["As", 0.625, 0.875, 0.2183], ["As", 0.875, 0.625, 0.2183], ["Ga", 0.0, 0.25, 0.1747], ["Ga", 0.25, 0.0, 0.1747], ["Ga", 0.0, 0.75, 0.1747], ["Ga", 0.25, 0.5, 0.1747], ["Ga", 0.5, 0.25, 0.1747], ["Ga", 0.75, 0.0, 0.1747], ["Ga", 0.5, 0.75, 0.1747], ["Ga", 0.75, 0.5, 0.1747], ["As", 0.125, 0.125, 0.131], ["As", 0.375, 0.375, 0.131], ["As", 0.125, 0.625, 0.131], ["As", 0.375, 0.875, 0.131], ["As", 0.625, 0.125, 0.131], ["As", 0.875, 0.375, 0.131], ["As", 0.625, 0.625, 0.131], ["As", 0.875, 0.875, 0.131], ["Ga", 0.9971, 0.0042, 0.087], ["Ga", 0.2492, 0.2513, 0.0848], ["Ga", 0.0013, 0.501, 0.0854], ["Ga", 0.2482, 0.7514, 0.0869], ["Ga", 0.4978, 0.0003, 0.0855], ["Ga", 0.7505, 0.2485, 0.0877], ["Ga", 0.4966, 0.5009, 0.0885], ["Ga", 0.7511, 0.7488, 0.0882], ["As", 0.1227, 0.3766, 0.0384], ["As", 0.3711, 0.1231, 0.0398], ["As", 0.1193, 0.8759, 0.0445], ["As", 0.3712, 0.6223, 0.0439], ["As", 0.6173, 0.3694, 0.0471], ["As", 0.8752, 0.1313, 0.0423], ["As", 0.626, 0.8692, 0.0438], ["As", 0.8827, 0.6375, 0.0432], ["Ga", 0.019, 0.2295, 0.9952], ["Ga", 0.2241, 0.0087, 0.9992], ["Ga", 0.9702, 0.7964, 0.9974], ["Ga", 0.2617, 0.4932, 0.9961], ["Ga", 0.4787, 0.2726, 0.9999], ["Ga", 0.7618, 0.987, 0.0027], ["Ga", 0.5247, 0.7178, 0.004], ["Ga", 0.7513, 0.498, 0.0122], ["O", 0.5807, 0.7929, 0.7221], ["O", 0.2336, 0.9526, 0.5359], ["O", 0.835, 0.8219, 0.6339], ["O", 0.6927, 0.9875, 0.6092], ["Ta", 0.5455, 0.5785, 0.8175], ["O", 0.5872, 0.2157, 0.5336], ["Sc", 0.7655, 0.1877, 0.5364], ["Ta", 0.8252, 0.3558, 0.9246], ["O", 0.1538, 0.9838, 0.8972], ["Ta", 0.4934, 0.1766, 0.4898], ["Sc", 0.2714, 0.2287, 0.7339], ["O", 0.1646, 0.1279, 0.5789], ["Sc", 0.0433, 0.4506, 0.75], ["O", 0.9217, 0.469, 0.4658], ["O", 0.9337, 0.9918, 0.676], ["O", 0.3209, 0.1723, 0.4956], ["O", 0.8182, 0.7688, 0.7232], ["O", 0.8421, 0.443, 0.766], ["O", 0.6125, 0.6354, 0.8651], ["O", 0.1199, 0.6271, 0.5925], ["O", 0.5224, 0.2534, 0.9445], ["O", 0.3983, 0.3446, 0.8491], ["O", 0.0406, 0.736, 0.9508], ["O", 0.4439, 0.4735, 0.7763], ["Sc", 0.7921, 0.3438, 0.8152], ["O", 0.0378, 0.0027, 0.4907], ["O", 0.6625, 0.2328, 0.7808], ["Sc", 0.3999, 0.356, 0.9179], ["O", 0.6497, 0.0588, 0.9701], ["O", 0.8662, 0.8734, 0.4613], ["Sc", 0.1103, 0.2004, 0.635], ["Ta", 0.6006, 0.6616, 0.6895], ["O", 0.8047, 0.2109, 0.7159], ["Sc", 0.1663, 0.1084, 0.5163], ["O", 0.539, 0.8307, 0.5607], ["O", 0.6231, 0.4191, 0.8239], ["O", 0.7943, 0.7921, 0.5581], ["O", 0.6425, 0.601, 0.9864], ["O", 0.4415, 0.0611, 0.9135], ["O", 0.721, 0.4846, 0.9187], ["O", 0.1361, 0.639, 0.4651], ["O", 0.6728, 0.9713, 0.8927], ["Sc", 0.8056, 0.3851, 0.7028], ["Ta", 0.6032, 0.107, 0.9183], ["O", 0.3882, 0.584, 0.8475], ["O", 0.8383, 0.391, 0.9817], ["Ta", 0.6697, 0.8331, 0.5938], ["O", 0.0039, 0.727, 0.5323], ["O", 0.6174, 0.7161, 0.6361], ["O", 0.0126, 0.7046, 0.6585], ["O", 0.2814, 0.0458, 0.7281], ["Sc", 0.8258, 0.6182, 0.7558], ["O", 0.0101, 0.3031, 0.7842], ["Sc", 0.2853, 0.4586, 0.8186], ["O", 0.29, 0.6787, 0.5295], ["O", 0.5714, 0.1782, 0.8577], ["O", 0.4889, 0.9521, 0.7834], ["O", 0.1006, 0.4637, 0.527], ["Ta", 0.328, 0.0081, 0.7853], ["Ta", 0.1793, 0.9555, 0.5944], ["O", 0.0697, 0.853, 0.7187], ["O", 0.0767, 0.3739, 0.6236], ["O", 0.7383, 0.2222, 0.916], ["O", 0.7757, 0.3582, 0.6434], ["Ta", 0.6113, 0.8411, 0.7789], ["Ta", 0.1358, 0.6209, 0.5335], ["Sc", 0.3499, 0.6476, 0.9132], ["Sc", 0.9234, 0.8947, 0.5233], ["Sc", 0.0186, 0.0655, 0.9167], ["O", 0.9137, 0.536, 0.6093], ["O", 0.8674, 0.3277, 0.5555], ["O", 0.4556, 0.588, 0.697], ["Sc", 0.9464, 0.7128, 0.5949], ["O", 0.4084, 0.1857, 0.7807], ["O", 0.4889, 0.7234, 0.9476], ["O", 0.9397, 0.1878, 0.6211], ["O", 0.6669, 0.6511, 0.782], ["O", 0.3016, 0.8517, 0.5998], ["Sc", 0.0802, 0.5419, 0.6485], ["O", 0.979, 0.2577, 0.9373], ["O", 0.2982, 0.9236, 0.9589], ["O", 0.1107, 0.2472, 0.4793], ["O", 0.1793, 0.677, 0.8715], ["O", 0.9185, 0.7177, 0.8743], ["O", 0.8863, 0.3642, 0.8676], ["Sc", 0.15, 0.7136, 0.7444], ["Sc", 0.8724, 0.0156, 0.6147], ["Ta", 0.0775, 0.3483, 0.8883], ["O", 0.4803, 0.7382, 0.8012], ["O", 0.8443, 0.1658, 0.8154], ["O", 0.3647, 0.3759, 0.9803], ["Ta", 0.7843, 0.1166, 0.7609], ["O", 0.7021, 0.9763, 0.7549], ["O", 0.126, 0.431, 0.8423], ["Ta", 0.926, 0.8263, 0.6853], ["O", 0.2612, 0.614, 0.779], ["O", 0.4113, 0.3416, 0.4599], ["O", 0.0508, 0.1861, 0.8645], ["O", 0.3233, 0.0163, 0.8424], ["Ta", 0.6192, 0.6188, 0.9257], ["O", 0.7268, 0.7507, 0.9215], ["O", 0.7245, 0.8424, 0.8242], ["O", 0.4924, 0.0106, 0.4931], ["O", 0.2215, 0.3919, 0.7618], ["O", 0.0074, 0.6231, 0.7613], ["O", 0.9072, 0.9612, 0.8848], ["O", 0.8273, 0.2371, 0.4836], ["Ta", 0.9064, 0.3669, 0.6101], ["O", 0.2339, 0.5722, 0.9478], ["Ta", 0.3363, 0.4961, 0.728], ["O", 0.3631, 0.8089, 0.8816], ["Ta", 0.5181, 0.2673, 0.8159], ["O", 0.1957, 0.5705, 0.7027], ["Sc", 0.1013, 0.0316, 0.7094], ["O", 0.3552, 0.8334, 0.4667], ["O", 0.4767, 0.5162, 0.918], ["O", 0.8808, 0.9136, 0.9747], ["Ta", 0.0241, 0.1591, 0.8055], ["O", 0.2205, 0.324, 0.9119], ["O", 0.9694, 0.449, 0.6945], ["O", 0.1583, 0.0219, 0.6487], ["O", 0.2495, 0.8555, 0.7816], ["O", 0.1779, 0.1222, 0.7886], ["Sc", 0.3679, 0.834, 0.5383], ["Sc", 0.9765, 0.3507, 0.501], ["O", 0.9558, 0.0616, 0.7609], ["Ta", 0.0434, 0.6516, 0.9032], ["O", 0.3567, 0.3574, 0.7005], ["Sc", 0.3083, 0.7383, 0.8252], ["O", 0.8526, 0.0426, 0.5509], ["O", 0.1047, 0.0991, 0.9744], ["O", 0.6035, 0.1741, 0.4474], ["O", 0.1284, 0.2086, 0.6985], ["Ta", 0.3159, 0.9561, 0.9019], ["O", 0.7178, 0.5532, 0.7044], ["Ta", 0.7878, 0.8527, 0.8791], ["O", 0.0075, 0.4893, 0.9162], ["O", 0.0194, 0.8996, 0.588]]}, "definitions": "The barrier for holes is the channel's valence edge less the insulator's, and that for electrons is the insulator's conduction edge less the channel's. By our own rule, the glass's valence edge passes over one filled level for every 20 anions, which in oxides usually puts it 0.2 to 0.7 eV under the highest, and with nitrogen can put it further. Its conduction edge passes over up to as many empty levels that are spread over fewer than ten atoms.", "run_times": ["r²SCAN and HSE06 on the channel's crystal in our DFT code (8 atoms): 46 s on 16 vCPUs (Intel Xeon).", "melt, quench and vibrations of the glass with PET-MAD, 6 runs (102 atoms): 1,487 to 1,581 s each on 4 vCPUs (AMD EPYC).", "r²SCAN relaxation of the glass in our DFT code, 6 runs (102 atoms): 207 to 460 s each on 16 vCPUs (AMD EPYC).", "levels of the glass in our DFT code, once with HSE06 and twice with dielectric-dependent PBE0, 6 runs (102 atoms): 228 to 411 s each on 16 vCPUs (AMD EPYC).", "melt and quench of the insulator on the channel with PET-MAD, 10 runs (226 atoms): 925 to 1,587 s each on 16 vCPUs (AMD EPYC, Intel Xeon).", "r²SCAN relaxation of the stack in our DFT code, 10 runs (226 atoms): 257 to 800 s each on 16 vCPUs (AMD EPYC, Intel Xeon)."]}